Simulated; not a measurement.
{"material": "amorphous SiO₂/largely crystalline HfO₂ with an oxide layer of 50% La and 50% Ra", "family": "dipole layers between amorphous silica and largely crystalline hafnia", "design": {"dopant": "La", "codopant": "Ra", "share": 50}, "added_cations_1e14_per_cm2": {"La": 3.63, "Ra": 3.63}, "method": "Learned potentials made this structure. NEP89 quenched the two films, and PET-MAD relaxed them, and then, with every mass set to 25 u, melted the middle of the stack at 5000 K, held it at 3200 K for 4.5 ps, cooled it to 1400 K in 9 ps and then to 100 K, and relaxed it. r²SCAN at 500 eV (PAW, Γ point, dipole correction) then relaxed it for up to 12 steps, towards 0.12 eV/Å. Atoms tagged 0 stayed where the potentials put them, and those tagged 2 moved as one body. The undoped stacks' and crystalline oxides' values were calculated beforehand in the DFT code, with the same PAW files. A threshold shift is the vacuum step of a blank, which is the same stack with a layer of HfO₂, less this stack's.", "check_against_measurements": "This method missed its check: for six elements, differences between mean shifts were 0.32 V off, where 0.25 was allowed and predicting no change gives 0.44. That supports a large change's direction, and not its size. The other quantities are unchecked. No measured shift was compared for Ra.", "limits": "There is no silicon channel, gate metal or fixed charge, and the layer was put at the interface by hand. The potentials have no explicit long-range electrostatics. PET-MAD's energies favour large dipoles more than r²SCAN's do, so it probably exaggerates differences between layers. The slab's free faces can set its gap. The melt's height is fixed by an assumed volume for each oxide, which the added thickness mostly repeats.", "note": "This is one small glass. Its step scatters from glass to glass by 0.6 to 1.2 V, depending on the layer, so only the mean of many is a prediction. A state's shares are as the DFT code divides it among the atoms, and another division would give other shares.", "zero_of_the_shifts": "The blank only adds HfO₂ to HfO₂, which should shift nothing, yet its vacuum step lies 0.26 ± 0.05 V from that of the stack with no layer, for an unknown cause. So the zero of these shifts is unsure by about that much, and those from the blank were mostly more negative than the measured ones.", "threshold_shift_of_all_cells_V": {"mean": -1.103, "standard_error": 0.084, "cells": 127, "mean_from_the_stack_with_no_layer": -0.842}, "r2SCAN": {"vacuum_step_hafnia_less_silica_eV": 0.191, "slab_gap_eV": 3.301, "highest_filled_state_shares": {"O": 0.95, "Si": 0.0, "Hf": 0.03, "Ra": 0.02, "La": 0.0}, "lowest_empty_state_shares": {"O": 0.54, "Si": 0.09, "Hf": 0.01, "Ra": 0.05, "La": 0.31}, "threshold_shift_V": -1.81, "largest_force_left_eV_per_angstrom": 0.074, "dopants": {"La": {"effective_coordination_number": 4.41, "oxygen_bond_angstrom": 2.346, "share_of_its_oxygens_on_Si": 0.7, "share_of_its_oxygens_on_Hf": 0.3}, "Ra": {"effective_coordination_number": 6.59, "oxygen_bond_angstrom": 2.877, "share_of_its_oxygens_on_Si": 0.43, "share_of_its_oxygens_on_Hf": 0.62}}, "Si_O_Si_bridges": 42, "oxygens_on_one_Si": 12, "O_O_bonds": 0}, "structure_from_the_learned_potentials": {"cell_angstrom": [10.5, 10.5, 30.0], "elements": "O O O O O O Si Si O Si Si O Si Si O O O Si O O O O O Si O Si O O O O O O Si O O Si Si Si O Si O O O O Si O O O Si O O Si Si Si O Si O O O Si O Si O O O Si O O O Si O O O Hf O Hf O O Hf O O O O O Hf Hf O O O O O O Hf O Hf O O O O Hf O O O O O O Hf Hf Hf Hf O O Hf O O O Hf Hf O O O Hf O O O Hf Hf Hf O Hf O O O Hf Hf O O Hf O O O O O Hf Ra O La O Ra Ra O O Ra O O La La O O O O La", "tags": "010010110101110000001111100001100101110110010101000011100010001111111111211221122212122212112112111122211112121122222122212122222121121112112111111111111111111111", "positions_angstrom": [[6.141, 8.973, 7.451], [10.362, 5.772, 11.426], [9.391, 1.949, 9.211], [10.166, 5.298, 6.405], [0.955, 7.784, 10.043], [6.963, 2.756, 8.564], [8.358, 3.202, 9.275], [7.115, 0.259, 11.915], [1.742, 6.793, 5.633], [4.468, 9.551, 10.818], [8.683, 5.002, 7.011], [3.658, 0.297, 11.462], [0.614, 4.356, 11.416], [0.775, 2.766, 13.204], [5.403, 3.307, 6.606], [3.148, 7.397, 7.81], [1.824, 9.548, 8.134], [3.17, 6.574, 6.405], [3.683, 3.306, 8.584], [4.172, 9.455, 9.2], [6.055, 9.829, 11.113], [4.102, 2.273, 13.439], [7.822, 5.176, 16.253], [2.955, 3.814, 9.942], [6.103, 6.552, 10.754], [0.199, 6.823, 6.155], [8.494, 9.266, 6.727], [4.538, 7.1, 5.677], [6.724, 8.22, 5.156], [1.62, 4.192, 12.782], [10.239, 3.081, 11.944], [7.877, 6.436, 6.79], [0.592, 8.653, 8.721], [1.354, 4.117, 9.994], [10.077, 9.801, 9.204], [9.023, 0.402, 9.668], [3.761, 6.357, 15.577], [3.079, 8.064, 13.095], [7.638, 0.006, 8.965], [6.838, 3.368, 11.728], [2.642, 9.282, 13.99], [3.407, 5.007, 6.657], [8.854, 4.558, 8.585], [1.732, 7.255, 12.527], [5.357, 8.448, 6.094], [6.942, 4.228, 13.09], [4.016, 9.436, 6.436], [7.373, 1.814, 16.295], [8.147, 7.855, 5.945], [7.968, 3.675, 6.326], [6.979, 1.038, 6.618], [7.304, 10.127, 7.439], [3.252, 1.597, 12.276], [5.241, 5.419, 10.097], [5.915, 9.466, 15.596], [4.506, 4.257, 7.572], [0.11, 7.644, 7.557], [5.345, 5.358, 8.486], [2.48, 7.048, 16.209], [3.329, 9.028, 7.885], [9.567, 7.525, 5.177], [6.842, 2.643, 6.954], [8.106, 3.693, 10.79], [8.371, 8.689, 15.176], [1.689, 1.476, 12.818], [6.95, 9.002, 14.456], [3.605, 5.271, 10.423], [7.324, 10.292, 13.43], [5.594, 3.988, 10.884], [0.468, 7.345, 11.523], [3.894, 6.896, 13.966], [8.622, 0.308, 11.243], [10.374, 3.588, 24.842], [1.477, 1.488, 20.715], [7.085, 7.84, 20.896], [10.372, 10.278, 23.317], [5.123, 9.16, 23.03], [5.22, 6.166, 19.375], [5.127, 0.647, 20.377], [5.122, 6.438, 22.83], [5.123, 3.908, 23.02], [6.871, 3.589, 24.84], [6.916, 5.133, 21.256], [8.622, 9.163, 23.024], [5.368, 4.268, 20.343], [6.872, 5.027, 23.31], [10.375, 6.394, 24.782], [10.37, 1.145, 24.794], [7.268, 2.621, 20.285], [1.622, 9.158, 23.025], [10.414, 7.721, 20.707], [3.441, 5.026, 21.087], [1.622, 7.686, 24.414], [3.107, 0.11, 21.139], [5.113, 7.627, 20.739], [8.623, 3.913, 23.028], [8.726, 5.41, 19.122], [10.152, 2.52, 20.856], [1.404, 0.082, 19.154], [7.328, 2.393, 18.211], [5.13, 1.187, 22.833], [8.622, 6.44, 22.828], [3.37, 8.834, 24.844], [6.884, 0.077, 21.218], [3.052, 7.785, 21.168], [8.727, 0.772, 18.843], [6.664, 6.0, 17.639], [1.622, 2.439, 24.419], [8.562, 1.19, 20.79], [5.122, 7.687, 24.417], [1.82, 7.767, 19.018], [5.909, 0.965, 18.489], [10.375, 5.025, 23.311], [3.373, 6.392, 24.786], [1.627, 6.435, 22.828], [10.371, 8.835, 24.841], [3.372, 10.272, 23.316], [0.315, 1.113, 17.705], [6.872, 6.395, 24.785], [6.873, 8.836, 24.843], [8.624, 1.193, 22.833], [1.795, 6.164, 20.56], [1.624, 3.906, 23.024], [10.478, 5.182, 21.174], [3.374, 3.586, 24.841], [3.374, 5.024, 23.311], [8.622, 7.69, 24.412], [5.124, 2.441, 24.415], [3.375, 1.144, 24.785], [10.214, 4.0, 19.416], [1.619, 1.186, 22.836], [1.893, 1.239, 16.597], [7.679, 7.607, 18.035], [6.873, 10.278, 23.318], [8.614, 6.65, 20.761], [1.345, 2.608, 19.05], [1.234, 5.178, 18.859], [8.623, 2.44, 24.419], [4.308, 2.51, 20.163], [0.021, 0.002, 21.214], [6.877, 1.146, 24.793], [4.878, 9.252, 19.632], [3.652, 4.754, 15.277], [1.516, 9.02, 20.514], [3.314, 3.243, 17.416], [0.027, 2.624, 14.574], [7.638, 9.73, 17.296], [3.21, 2.755, 11.107], [0.061, 9.951, 14.179], [0.024, 7.025, 17.252], [6.056, 4.013, 18.341], [3.949, 8.299, 11.713], [3.562, 9.411, 16.994], [6.532, 7.783, 13.486], [9.479, 2.96, 17.739], [8.311, 3.369, 15.132], [4.129, 4.519, 13.094], [6.611, 1.802, 11.932], [5.12, 6.584, 16.451], [10.109, 9.992, 16.833], [9.7, 8.106, 12.115], [7.809, 6.621, 12.25]]}, "structure_after_r2SCAN": {"cell_angstrom": [10.5, 10.5, 30.0], "elements": "O O O O O O Si Si O Si Si O Si Si O O O Si O O O O O Si O Si O O O O O O Si O O Si Si Si O Si O O O O Si O O O Si O O Si Si Si O Si O O O Si O Si O O O Si O O O Si O O O Hf O Hf O O Hf O O O O O Hf Hf O O O O O O Hf O Hf O O O O Hf O O O O O O Hf Hf Hf Hf O O Hf O O O Hf Hf O O O Hf O O O Hf Hf Hf O Hf O O O Hf Hf O O Hf O O O O O Hf Ra O La O Ra Ra O O Ra O O La La O O O O La", "tags": "010010110101110000001111100001100101110110010101000011100010001111111111211221122212122212112112111122211112121122222122212122222121121112112111111111111111111111", "positions_angstrom": [[6.141, 8.973, 7.451], [10.325, 5.757, 11.379], [9.391, 1.949, 9.211], [10.166, 5.298, 6.405], [0.932, 7.779, 10.033], [6.963, 2.756, 8.564], [8.355, 3.202, 9.293], [7.091, 0.266, 11.927], [1.742, 6.793, 5.633], [4.463, 9.535, 10.823], [8.683, 5.002, 7.011], [3.641, 0.3, 11.391], [0.601, 4.356, 11.321], [0.642, 2.668, 13.016], [5.403, 3.307, 6.606], [3.148, 7.397, 7.81], [1.824, 9.548, 8.134], [3.17, 6.574, 6.405], [3.683, 3.306, 8.584], [4.172, 9.455, 9.2], [6.047, 9.833, 11.102], [4.019, 2.206, 13.42], [7.56, 5.092, 16.256], [2.971, 3.841, 9.944], [6.166, 6.523, 10.75], [0.199, 6.823, 6.155], [8.494, 9.266, 6.727], [4.538, 7.1, 5.677], [6.724, 8.22, 5.156], [1.501, 4.133, 12.749], [10.265, 3.003, 11.656], [7.877, 6.436, 6.79], [0.592, 8.653, 8.721], [1.39, 4.21, 9.913], [10.077, 9.801, 9.204], [9.021, 0.403, 9.686], [3.558, 6.328, 15.563], [3.055, 8.022, 13.065], [7.638, 0.006, 8.965], [6.806, 3.372, 11.728], [2.67, 9.265, 13.938], [3.407, 5.007, 6.657], [8.854, 4.558, 8.585], [1.709, 7.226, 12.482], [5.357, 8.448, 6.094], [6.877, 4.221, 13.095], [4.016, 9.436, 6.436], [7.212, 1.762, 16.343], [8.147, 7.855, 5.945], [7.968, 3.675, 6.326], [6.979, 1.038, 6.618], [7.304, 10.127, 7.439], [3.18, 1.558, 12.236], [5.265, 5.416, 10.114], [5.845, 9.499, 15.614], [4.506, 4.257, 7.572], [0.11, 7.644, 7.557], [5.345, 5.358, 8.486], [2.251, 7.06, 16.073], [3.329, 9.028, 7.885], [9.567, 7.525, 5.177], [6.842, 2.643, 6.954], [8.072, 3.7, 10.791], [8.274, 8.609, 15.126], [1.608, 1.399, 12.709], [6.861, 9.037, 14.464], [3.631, 5.288, 10.428], [7.27, 10.328, 13.448], [5.566, 3.963, 10.863], [0.431, 7.322, 11.512], [3.805, 6.807, 13.933], [8.598, 0.31, 11.248], [10.302, 3.526, 24.852], [1.442, 1.45, 20.712], [7.028, 7.759, 20.936], [10.3, 10.216, 23.327], [5.051, 9.098, 23.04], [5.122, 6.113, 19.434], [5.053, 0.602, 20.403], [5.05, 6.376, 22.84], [5.051, 3.846, 23.03], [6.798, 3.527, 24.85], [6.826, 5.055, 21.264], [8.55, 9.101, 23.034], [5.239, 4.2, 20.394], [6.8, 4.965, 23.32], [10.303, 6.332, 24.792], [10.298, 1.083, 24.804], [7.073, 2.529, 20.336], [1.55, 9.096, 23.035], [10.356, 7.629, 20.691], [3.35, 4.973, 21.122], [1.55, 7.624, 24.424], [3.034, 0.042, 21.166], [5.047, 7.577, 20.796], [8.551, 3.851, 23.038], [8.648, 5.332, 19.128], [10.07, 2.462, 20.828], [1.377, 0.043, 19.161], [7.186, 2.358, 18.252], [5.058, 1.125, 22.843], [8.55, 6.378, 22.838], [3.297, 8.772, 24.854], [6.817, 0.006, 21.234], [2.982, 7.728, 21.19], [8.557, 0.752, 18.868], [6.419, 5.944, 17.645], [1.55, 2.377, 24.429], [8.471, 1.159, 20.816], [5.05, 7.625, 24.427], [1.773, 7.732, 19.026], [5.729, 0.95, 18.487], [10.303, 4.963, 23.321], [3.301, 6.329, 24.796], [1.555, 6.373, 22.838], [10.299, 8.773, 24.851], [3.3, 10.21, 23.326], [0.146, 1.019, 17.78], [6.8, 6.333, 24.795], [6.801, 8.774, 24.853], [8.552, 1.131, 22.843], [1.706, 6.123, 20.541], [1.552, 3.844, 23.034], [10.406, 5.102, 21.178], [3.302, 3.524, 24.851], [3.301, 4.962, 23.321], [8.55, 7.628, 24.422], [5.052, 2.379, 24.425], [3.303, 1.082, 24.795], [10.159, 3.959, 19.396], [1.546, 1.124, 22.846], [1.534, 1.115, 16.466], [7.484, 7.509, 18.029], [6.801, 10.216, 23.328], [8.541, 6.564, 20.764], [1.248, 2.529, 19.016], [1.167, 5.13, 18.854], [8.551, 2.378, 24.429], [4.125, 2.44, 20.21], [-0.045, -0.048, 21.218], [6.805, 1.084, 24.803], [4.836, 9.202, 19.681], [3.505, 4.711, 15.305], [1.46, 8.968, 20.511], [3.274, 2.988, 17.394], [-0.239, 2.481, 14.293], [7.478, 9.657, 17.349], [3.151, 2.766, 11.104], [0.098, 9.968, 14.368], [-0.199, 7.032, 17.29], [5.884, 3.953, 18.378], [3.928, 8.272, 11.677], [3.421, 9.33, 17.015], [6.351, 7.878, 13.454], [9.346, 2.898, 17.738], [8.182, 3.289, 15.178], [4.061, 4.452, 13.141], [6.577, 1.805, 11.904], [4.873, 6.61, 16.493], [9.893, 9.857, 17.003], [9.676, 8.09, 12.113], [7.757, 6.709, 12.398]]}, "run_times": ["melt and quench of 2 cells with the learned potential PET-MAD, 64 runs (162 atoms): 2,928 to 5,736 s each on 4 vCPUs (AMD EPYC, Intel Xeon).", "r²SCAN relaxation, 128 runs (162 atoms): 255 to 2,929 s each on 16 vCPUs (AMD EPYC, Intel Xeon).", "HSE06 single point, 4 runs (162 atoms): 498 to 577 s each on 16 vCPUs (AMD EPYC)."]}